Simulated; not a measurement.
{"formula": "Cr2Se9", "space_group": "C2/c", "property": "electric field gradients and quadrupole couplings", "method": {"name": "r²SCAN+rVV10", "program": "dft", "known_error": "In our tests on 74 crystals, none a known magnet or with a U, 83 quadrupole couplings lay typically 10% from the measured ones, but small ones can be far off, and in four salts with nearly degenerate d orbitals Fe's Mössbauer splittings were mostly 1.6 to 3 times too large."}, "notes": ["The gradients are for atoms at rest. Vzz is the tensor's principal value of largest size. A coupling is the size of eQVzz/h, for the isotope's tabulated quadrupole moment Q (Stone, IAEA, INDC(NDS)-0833, 2021). A site's number counts its element's sites in the structure's order.", "The gradients are those of the magnetic state, whose order, uneven filling of the orbitals or slight distortion can give a site a gradient or an asymmetry that the structure's symmetry forbids. Where it makes a site's atoms differ, the largest is given. An NQR line leaves out the hyperfine field of that order, which would split it.", "The remaining notes are on the crystal's structure and ground state.", "Without a U, the gap in r²SCAN+rVV10 of a compound with moments on an open d shell can be several times too narrow.", "r²SCAN+rVV10 can choose the wrong magnetic order, or give one to a crystal that really has none."], "caution": "Some of these results are doubtful; see the notes after them.", "structure": {"cell": {"a": 10.744, "b": 12.004, "c": 8.559, "beta": 92.95}, "sites": [["Cr", "8f", 0.1198, 0.2328, 0.4399], ["Se", "4e", 0, 0.101, 0.25], ["Se", "8f", 0.0752, 0.1562, 0.9668], ["Se", "8f", 0.0854, 0.3373, 0.0573], ["Se", "8f", 0.189, 0.3434, 0.6776], ["Se", "8f", 0.2401, 0.4118, 0.4353]], "relaxed_in": "r²SCAN+rVV10", "starting_structure": "a guess, made by putting other elements into another crystal's structure, and relaxing or resizing it with learned potentials"}, "values": {"sites": {"Cr": {"Vzz_1e21_V_per_m2": -0.91, "asymmetry": 0.82, "Vzz_axis": "at 43° to its shortest bond (to Se)", "isotope": "53Cr", "quadrupole_coupling_size_MHz": 3.31, "highest_NQR_line_MHz": 1.83}, "Se1": {"Vzz_1e21_V_per_m2": 47.8, "asymmetry": 0.22}, "Se2": {"Vzz_1e21_V_per_m2": 31.2, "asymmetry": 0.7}, "Se3": {"Vzz_1e21_V_per_m2": 50.1, "asymmetry": 0.68}, "Se4": {"Vzz_1e21_V_per_m2": 39.8, "asymmetry": 0.26}, "Se5": {"Vzz_1e21_V_per_m2": 36.6, "asymmetry": 0.11}}}, "ground_state": {"method": "r²SCAN+rVV10", "program": "dft", "energy_above_hull_meV_per_atom": 158, "magnetic_order": "antiferromagnetic"}, "notes_on_the_results": {"notes": ["By Löwdin's projections, Cr's d orbitals hold 4.93 electrons, and dxy + dx²−y² − (dxz + dyz)/2 − dz² is −0.09, with z along the axis of Vzz. These counts move charge from anions to cations, so they compare only between sites with like neighbours, and to about 0.03 electron. A positive imbalance makes Vzz more positive, but uneven p orbitals, which aren't counted, often outweigh it.", "Where the asymmetry is near 1, Vzz's sign and axis say little.", "The remaining notes are on the crystal's structure and ground state.", "The crystal's relaxation moved far from the starting structure.", "Started from a learned potential's guess instead, DFT relaxes the crystal into another form, with space group C2/c and 27.73 Å³ per atom, which is 7 meV per atom lower, and which the energy above the hull doesn't count."]}, "run_times": {"this_property": ["r²SCAN+rVV10 single point with electric field gradients (44 atoms, 48 k-points, spin-polarised): 4.0 min on 16 vCPUs (Intel Xeon).", "r²SCAN+rVV10 single point (44 atoms, 48 k-points, spin-polarised): 5.4 min on 16 vCPUs (Intel Xeon).", "Together these used 2.5 vCPU-hours."]}}